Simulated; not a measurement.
{"formula": "C30H28Cu2N6O12", "space_group": "P-1", "property": "relaxed structure and formation energy", "method": {"name": "r²SCAN+rVV10", "program": "dft", "known_error": "On molecular and organic crystals with hydrogen in our tests, none with a Hubbard U, it put 14 formation energies 0.1 eV per atom below their measured enthalpies, and made volumes 5% too small, on average. Its competing phases and elements may have used any of our builds. Put on one zero, their energies agreed within 0.13 meV per atom in nine of ten, but about one magnetic run in fifty ended in another state."}, "notes": ["The hull is built from a list of measured and predicted phases of these elements, in the same method. Most of those were relaxed by a learned potential and then loosely by DFT, which in a few left the potential's cell as it was.", "In our tests the cohesive energies of 22 transition metals missed by 0.4 eV per atom on average, and a compound carries its elements' errors in proportion.", "The formation energy leaves out zero-point energy, which matters with so much hydrogen, and in our tests those of compounds rich in N–H bonds lay 0.06 to 0.19 eV per atom below their measured enthalpies.", "An organic compound can lie far above the hull and still keep, since its bonds change only over high barriers.", "The groups are judged by their atoms' distances, and leave out bonds to metals.", "A label such as N1 counts that element's sites, in the structure's order.", "The formation energy is relative to N₂ molecules, H₂ molecules, fcc Cu, graphite and O₂ molecules.", "Our list of phases has no other structure of this formula, so none was compared.", "r²SCAN binds monovalent Cu in oxides too weakly against divalent Cu and the metal, by about 0.1 eV for each Cu atom in our test against measurement. So it makes Cu₂O unstable against CuO and Cu, though the real one is stable.", "Without a U, the gap in r²SCAN+rVV10 of a compound with moments on an open d shell can be several times too narrow.", "r²SCAN+rVV10 can choose the wrong magnetic order, or give one to a crystal that really has none."], "structure": {"cell": {"a": 6.765, "b": 10.005, "c": 10.983, "alpha": 104.44, "beta": 100.07, "gamma": 98.7}, "sites": [["N", "2i", 0.1326, 0.2196, 0.4625], ["N", "2i", 0.1759, 0.336, 0.8444], ["N", "2i", 0.2602, 0.9018, 0.0218], ["H", "2i", -0.0009, 0.138, 0.8142], ["H", "2i", 0.0274, 0.127, 0.4361], ["H", "2i", 0.1149, 0.5942, 0.3642], ["H", "2i", 0.0634, 0.2932, 0.4306], ["H", "2i", 0.1481, 0.406, 0.2019], ["H", "2i", 0.199, 0.8444, 0.7136], ["H", "2i", 0.2594, 0.7196, 0.3369], ["H", "2i", 0.2635, 0.9793, 0.3953], ["H", "2i", 0.3025, 0.8675, 0.1002], ["H", "2i", 0.3385, 0.5937, 0.1236], ["H", "2i", 0.3429, 0.538, 0.8896], ["H", "2i", 0.3235, 0.0397, 0.9169], ["H", "2i", 0.3908, 0.4186, 0.4152], ["H", "2i", 0.4141, 0.1126, 0.0858], ["Cu", "2i", 0.1825, 0.2823, 0.6582], ["C", "2i", 0.0521, 0.2622, 0.0122], ["C", "2i", 0.068, 0.2387, 0.8849], ["C", "2i", 0.0698, 0.8493, 0.9473], ["C", "2i", 0.1557, 0.3892, 0.1017], ["C", "2i", 0.2447, 0.5737, 0.6556], ["C", "2i", 0.2593, 0.4918, 0.0582], ["C", "2i", 0.2637, 0.4617, 0.9284], ["C", "2i", 0.3081, 0.2011, 0.4111], ["C", "2i", 0.3354, 0.8311, 0.677], ["C", "2i", 0.36, 0.0693, 0.3821], ["C", "2i", 0.3887, 0.6998, 0.6492], ["C", "2i", 0.4019, 0.0864, 0.6859], ["C", "2i", 0.3961, 0.0184, 0.005], ["C", "2i", 0.4318, 0.3161, 0.3934], ["C", "2i", 0.461, 0.9461, 0.6614], ["O", "2i", -0.0011, 0.8865, 0.8531], ["O", "2i", 0.0596, 0.5778, 0.6521], ["O", "2i", 0.152, 0.6965, 0.3813], ["O", "2i", 0.2099, 0.0855, 0.6549], ["O", "2i", 0.3252, 0.4679, 0.6627], ["O", "2i", 0.4616, 0.8037, 0.2674]], "relaxed_in": "r²SCAN+rVV10", "before_relaxation": {"source": "a measured one from the Crystallography Open Database", "space_group": "P-1", "cell": {"a": 6.927, "b": 10.056, "c": 11.157, "alpha": 104.55, "beta": 99.15, "gamma": 98.76}, "sites": [["N", "2i", 0.1416, 0.2221, 0.4634], ["N", "2i", 0.1751, 0.3321, 0.8444], ["N", "2i", 0.2636, 0.9056, 0.0252], ["H", "2i", 0.0002, 0.1519, 0.8248], ["H", "2i", 0.0688, 0.153, 0.4779], ["H", "2i", 0.106, 0.622, 0.356], ["H", "2i", 0.1108, 0.3035, 0.4803], ["H", "2i", 0.1373, 0.3987, 0.1814], ["H", "2i", 0.2143, 0.8401, 0.6992], ["H", "2i", 0.239, 0.724, 0.351], ["H", "2i", 0.2826, 0.994, 0.3917], ["H", "2i", 0.3011, 0.8706, 0.0858], ["H", "2i", 0.3166, 0.5694, 0.1126], ["H", "2i", 0.3343, 0.5248, 0.9026], ["H", "2i", 0.3429, 0.0444, 0.9323], ["H", "2i", 0.399, 0.4026, 0.4086], ["H", "2i", 0.421, 0.1023, 0.0794], ["Cu", "2i", 0.1905, 0.2825, 0.6592], ["C", "2i", 0.0431, 0.2576, 0.0074], ["C", "2i", 0.0649, 0.2364, 0.8837], ["C", "2i", 0.082, 0.8522, 0.9516], ["C", "2i", 0.1434, 0.3832, 0.0965], ["C", "2i", 0.2453, 0.5734, 0.6562], ["C", "2i", 0.2518, 0.4836, 0.0557], ["C", "2i", 0.2632, 0.4556, 0.9296], ["C", "2i", 0.3141, 0.2017, 0.4111], ["C", "2i", 0.3329, 0.8295, 0.6724], ["C", "2i", 0.366, 0.0713, 0.3832], ["C", "2i", 0.386, 0.6993, 0.6474], ["C", "2i", 0.3977, 0.0852, 0.682], ["C", "2i", 0.4005, 0.0204, 0.0073], ["C", "2i", 0.4363, 0.3159, 0.3933], ["C", "2i", 0.4562, 0.9437, 0.6576], ["O", "2i", 0.0162, 0.888, 0.8594], ["O", "2i", 0.0648, 0.5773, 0.6517], ["O", "2i", 0.1441, 0.7007, 0.3764], ["O", "2i", 0.211, 0.0847, 0.6531], ["O", "2i", 0.3242, 0.4695, 0.6662], ["O", "2i", 0.4703, 0.8058, 0.2739]]}}, "values": {"formation_energy_eV_per_atom": -0.363, "energy_above_hull_meV_per_atom": 185, "cohesive_energy_eV_per_atom": 5.08, "band_gap_eV": 1.59, "gap_is_direct": false, "least_direct_gap_eV": 1.63, "density_g_per_cm3": 1.89, "volume_Å3_per_atom": 8.9, "magnetic_order": "antiferromagnetic", "kind_of_order_is_decided_in_this_method": true, "net_moment_μB_per_formula_unit": 0.0, "covalent_groups_of_non_metals_per_formula_unit": {"C8H5NO4": 2, "C14H14N4O2": 1, "H2O": 2}, "dimensions_of_bonding": 2, "is_polar": false, "nearest_neighbours_Å": {"H–O": 0.97, "N–H": 1.02, "H–C": 1.08, "C–O": 1.23, "N–C": 1.34, "C–C": 1.38, "Cu–O": 1.94}, "neighbours": {"N1": "2 H at 1.02 and 1.03 Å (108° apart), 1 C at 1.42 Å and 1 Cu at 2.03 Å (C–N–Cu 116°)", "N2": "2 C at 1.34 Å (119° apart) and 1 Cu at 1.99 Å", "N3": "1 H at 1.02 Å and 2 C at 1.35 and 1.44 Å (C–N–C 122°)", "H1, H5, H6, H8, H10, H11, H12, H13 and H14": "1 C at 1.08 to 1.10 Å", "H2": "1 N at 1.02 Å, facing 1 O at 2.33 Å (N–H···O 172°)", "H3 and H7": "1 O at 0.97 to 0.98 Å, facing 1 O at 1.87 to 1.88 Å (O–H···O 155 to 168°)", "H4": "1 N at 1.03 Å, facing 1 O at 1.96 Å (N–H···O 172°)", "H9": "1 N at 1.02 Å, facing 1 O at 2.24 Å (N–H···O 168°)", "Cu": "4 O (2 at 1.94 to 2.00, 1 at 2.28 and 1 at 2.74 Å) and 2 N at 1.99 and 2.03 Å [1 more O at 3.20 Å]", "C1, C11 and C15": "3 C at 1.39 to 1.50 Å", "C2 and C7": "1 H at 1.08 Å, 1 N at 1.34 Å and 1 C at 1.39 Å (N–C–C 122°)", "C3": "1 O at 1.23 Å, 1 N at 1.35 Å and 1 C at 1.49 Å", "C4, C6, C9, C10 and C14": "1 H at 1.08 to 1.09 Å and 2 C at 1.38 to 1.39 Å (C–C–C 119 to 120°)", "C5 and C12": "2 O at 1.25 to 1.28 Å (124 to 125° apart) and 1 C at 1.49 to 1.50 Å", "C8": "2 C at 1.39 Å and 1 N at 1.42 Å", "C13": "2 H at 1.09 and 1.10 Å (108° apart), 1 N at 1.44 Å and 1 C at 1.52 Å (N–C–C 110°)", "O1 and O2": "1 C at 1.23 to 1.25 Å", "O3": "2 H at 0.97 and 0.98 Å (109° apart) and 1 Cu at 2.28 Å", "O4 and O5": "1 C at 1.27 to 1.28 Å and 1 Cu at 1.94 to 2.00 Å (C–O–Cu 107 to 127°)", "O6": "1 C at 1.25 Å and 1 Cu at 2.74 Å (C–O–Cu 74°)"}, "shortest_distances_of_other_pairs_Å": {"Cu–C": 2.67}, "lowest_mixture_of_other_formulas": [{"formula": "C", "share_of_atoms": 0.34}, {"formula": "(NH4)2CO3·H2O", "space_group": "Pnma", "share_of_atoms": 0.327, "formation_energy_eV_per_atom": -0.855, "structure_is_from": "OQMD"}, {"formula": "(NH4)4(CO3)(HCO3)2·H2O", "space_group": "Fmm2", "share_of_atoms": 0.237, "formation_energy_eV_per_atom": -0.915, "structure_is_from": "the Materials Project"}, {"formula": "NH4CH2O2N", "space_group": "Ibam", "share_of_atoms": 0.07, "formation_energy_eV_per_atom": -0.731, "structure_is_from": "the Materials Project"}, {"formula": "Cu", "share_of_atoms": 0.026}], "energy_above_that_mixture_meV_per_atom": 185}, "measured": ["The calculation began from the structure of COD 7022893 (Wang et al., Dalton transactions, 2013, doi:10.1039/c3dt50202c)."], "notes_on_the_results": {"notes": ["DFT reaches this structure both by itself and after a learned potential has taken the relaxation's first steps. No distortion of lower symmetry was looked for, except any that an order of spins or orbitals brings, so the crystal may be unstable against one.", "The strongest bonds, judged by their lengths, form layers, and the shortest contact between those is H–O at 1.87 Å. Between atoms other than H it is O–O at 2.83 Å.", "The band gap is indirect, from the zone-boundary point k = (0, 0.5, −0.5) to the zone-boundary point k = (0.5, 0, −0.5). The least direct gap lies at the zone-boundary point k = (0, 0.5, −0.5). Here k is in the reciprocal axes of the conventional cell."]}, "run_times": {"relaxation_and_ground_state": ["The learned potential PET-MAD, first guess at the structure, which DFT may not use (78 atoms): 53 s on 4 vCPUs (AMD EPYC).", "r²SCAN+rVV10 single point, 21 runs: from 9 s (78 atoms, 16 k-points, spin-polarised, light settings) to 31 s (156 atoms, 8 k-points, spin-polarised, light settings) on 16 vCPUs (AMD EPYC), summing to 7.8 min.", "r²SCAN+rVV10 relaxation, 4 runs (78 atoms, spin-polarised): from 32 s to 92 s (both of those: 60 k-points, 2 steps) on 16 vCPUs (AMD EPYC), summing to 4.4 min.", "r²SCAN+rVV10 single point with band energies, 2 runs (78 atoms, 60 k-points, spin-polarised): 1.8 min (bands at 30 k-points) and 2.4 min (bands at 81 k-points) on 16 vCPUs (AMD EPYC).", "Together these used 4.4 vCPU-hours."]}}